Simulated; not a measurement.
{"formula": "HgCd3Te4", "space_group": "P-43m", "property": "surface energy and band edges", "of": {"face": "(2 1 0)", "terminations": ["half a plane of Cd, with half a plane of Te at 0.73 Å and HgCd at 1.46 Å beneath it as cut", "half a plane of Te, with half a plane of Cd at 0.73 Å and 2 Te at 1.46 Å beneath it as cut"]}, "method": {"name": "r²SCAN+rVV10 on a slab", "program": "dft"}, "notes": ["The cut isn't flat, but goes round some atoms.", "The cut breaks 5.3 Cd–Te (2.82 Å) and 3.2 Hg–Te (2.83 Å) bonds per nm², for the two new faces together.", "The slab's two sides differ, so its energy and stress are their means, and any pair of numbers is in the order of the terminations.", "The slab is bare and stoichiometric. A learned potential (PET-OMat) chose its cut.", "The values leave out spin–orbit coupling.", "The remaining notes are on the crystal's structure and ground state.", "The ground state's two gaps alone don't show whether spin–orbit coupling has inverted the bands.", "Without spin–orbit coupling, a narrow gap in r²SCAN+rVV10 of a compound of Sb, Te, Hg or Tl can be too wide as well as too narrow.", "With spin–orbit coupling a gap in r²SCAN+rVV10 is usually too narrow, unless the bands are inverted, so it needn't be nearer the real one than the gap without."], "caution": "Some of these results are doubtful; see the notes after them.", "structure": {"cell": {"a": 6.519}, "sites": [["Hg", "1a", 0, 0, 0], ["Cd", "3c", 0, 0.5, 0.5], ["Te", "4e", 0.2506, 0.2506, 0.2506]], "relaxed_in": "r²SCAN+rVV10", "starting_structure": "an ordered model of a disordered alloy, made by putting other elements into a structure from the Materials Project or the Crystallography Open Database and relaxing it with the learned potential PET-OMat", "slab": {"atoms": 48, "thickness_A": 17.5, "surface_cell": {"a": 6.52, "b": 14.58, "gamma": 90.0}}}, "values": {"mean_surface_energy_J_per_m2": null, "ionisation_energy_eV": null, "electron_affinity_eV": null}, "ground_state": {"method": "r²SCAN+rVV10", "program": "dft", "energy_above_hull_meV_per_atom": 4, "magnetic_order": "none"}, "notes_on_the_results": {"notes": ["As cut, the slab seems to have an electric field inside, from a polar cut or from charge that passes between its sides, and it wasn't relaxed. Another termination of this face needn't have one. Such a field tilts a slab's levels, and makes its energy depend on its thickness. So its figures are unreliable, and none is given as a value."], "on_the_method": {"known_error": "None applies, since it gives no value."}}, "run_times": {"this_property": ["The learned potential PET-OMat, first guess at the structure, which DFT may not use (8 atoms): 8 s on 4 vCPUs (Intel Xeon).", "The learned potential PET-OMat, screening and relaxations of candidate slabs, 3 runs (at most 128 atoms): from 33 s (1 face) to 2.5 min (9 faces) on 16 vCPUs (Intel Xeon), summing to 3.9 min.", "r²SCAN+rVV10 single point, 11 runs (cell with vacuum): from 20 s (24 atoms, 25 k-points) to 4.3 min (48 atoms, 36 k-points) on 16 vCPUs (AMD EPYC), summing to 12 min.", "r²SCAN+rVV10 single point, 7 runs: from 12 s (8 atoms, 150 k-points) to 89 s (8 atoms, 828 k-points) on 4 vCPUs (AMD EPYC), summing to 3.7 min.", "r²SCAN+rVV10 relaxation in a fixed cell, 6 runs (cell with vacuum): from 15 s (16 atoms, 16 k-points, 5 steps) to 2.2 min (48 atoms, 8 k-points, 6 steps) on 16 vCPUs (AMD EPYC), summing to 6.6 min.", "r²SCAN+rVV10 single point with band energies, 3 runs (cell with vacuum): from 32 s (24 atoms, 25 k-points, bands at 13 k-points) to 2.9 min (48 atoms, 10 k-points, bands at 17 k-points) on 16 vCPUs (AMD EPYC), summing to 5.2 min.", "r²SCAN+rVV10 single point with band energies, 2 runs (8 atoms, bands at 1 k-point): 7 s (54 k-points) and 9 s (5×5×5 k-mesh) on 4 vCPUs (AMD EPYC).", "HSE06 single point (8 atoms, 54 k-points): 13 s on 16 vCPUs (AMD EPYC).", "HSE06 single point, 3 runs (cell with vacuum): from 5.1 min (16 atoms, 9 k-points) to 49 min (32 atoms, 6 k-points) on 16 vCPUs (AMD EPYC), summing to 64 min.", "Together these used 25 vCPU-hours.", "These runs were for 4 cuts of its faces together."]}}